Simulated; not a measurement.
{"formula": "SrAgZnGe2", "space_group": "I-4m2", "property": "Bader charges", "method": {"name": "r²SCAN, with Bader's analysis of the density", "program": "our DFT code", "known_error": "In our tests on over 100 crystals, our DFT code's and VASP's mean charges of an element differed by 0.01 e in the median, and by about 0.3 e at most, in perchlorates, where our DFT code's match a calculation with all the electrons."}, "notes": ["A Bader charge is not an oxidation state: in a salt it's usually smaller, and in an alloy it also counts how the atoms share the space.", "Our own script averages the atoms' charges, and gives any maximum of the density on a bond between two like atoms of a non-metal or metalloid to those atoms.", "Electrons between the atoms, as in an electride, count as an atom's unless the density has a maximum there."], "structure": {"cell": {"a": 4.377, "c": 10.887}, "sites": [["Sr", "2a", 0, 0, 0], ["Ag", "2c", 0, 0.5, 0.25], ["Zn", "2d", 0, 0.5, 0.75], ["Ge", "4e", 0, 0, 0.3852]], "relaxed_in": "r²SCAN", "starting_structure": "a calculated one from the Open Quantum Materials Database"}, "values": {"mean_charges_e": {"Sr": 1.4, "Ag": -0.31, "Zn": 0.19, "Ge": -0.64}, "mean_basin_volumes_Å3": {"Sr": 18.9, "Ag": 21.4, "Zn": 16.8, "Ge": 23.6}}, "ground_state": {"method": "r²SCAN", "program": "our DFT code", "energy_above_hull_meV_per_atom": 0, "magnetic_order": "none"}, "run_times": {"this_property": ["Our DFT code, r²SCAN single point with Bader charges (5 atoms, 864 k-points): 15 s on 4 vCPUs (AMD EPYC)."]}}